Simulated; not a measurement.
{"formula": "Ca4SnAs", "space_group": "P4/mmm", "property": "relaxed structure and formation energy", "method": {"name": "r²SCAN", "program": "dft", "known_error": "On alloys and other crystals with few anions or none in our tests, it missed measured formation enthalpies by 0.05 eV per atom and volumes by 1.5% on average. Its competing phases and elements may have used any of our builds. Put on one zero, their energies agreed within 0.13 meV per atom in nine of ten, but about one magnetic run in fifty ended in another state."}, "notes": ["A learned potential took the relaxation's first steps, and DFT finished it. No distortion of lower symmetry was looked for, except any that an order of spins or orbitals brings, so the crystal may be unstable against one.", "The states at the Fermi level are averaged over about 0.1 eV.", "The formation energy is relative to fcc Ca, grey Sn and black As (not its usual form).", "r²SCAN puts grey tin, the reference for Sn, about 0.1 eV per atom too far below white tin, the metal (against the real difference in Mehl et al., arXiv:2010.07168). So a metal's formation energy can be about 0.1 eV too high for each Sn atom, as our fit to measured intermetallics also finds, with a wide scatter. That changes its energy above the hull only where elemental Sn is a competing phase."], "structure": {"cell": {"a": 5.132, "c": 7.266}, "sites": [["Ca", "4i", 0, 0.5, 0.261], ["Sn", "1a", 0, 0, 0], ["As", "1d", 0.5, 0.5, 0.5]], "relaxed_in": "r²SCAN", "before_relaxation": {"source": "a calculated one from the Alexandria database", "space_group": "P4/mmm", "cell": {"a": 5.156, "c": 7.278}, "sites": [["Ca", "4i", 0, 0.5, 0.2585], ["Sn", "1a", 0, 0, 0], ["As", "1d", 0.5, 0.5, 0.5]]}}, "values": {"formation_energy_eV_per_atom": -0.916, "cohesive_energy_eV_per_atom": 3.33, "band_gap_eV": 0.0, "states_at_fermi_level_per_eV_per_atom": 0.26, "unenhanced_sommerfeld_coefficient_mJ_per_K2_per_mol_of_atoms": 0.61, "density_g_per_cm3": 3.07, "volume_Å3_per_atom": 31.89, "magnetic_order": "antiferromagnetic", "kind_of_order_is_decided_in_this_method": true, "net_moment_μB_per_formula_unit": 0.0, "formation_energy_with_spin_orbit_eV_per_atom": -0.917, "band_gap_with_spin_orbit_eV": 0.0, "states_at_fermi_level_with_spin_orbit_per_eV_per_atom": 0.26, "dimensions_of_bonding": 3, "is_polar": false, "nearest_neighbours_Å": {"Ca–As": 3.1, "Ca–Sn": 3.19}, "neighbours": {"Ca": "2 As at 3.10 Å and 2 Sn at 3.19 Å", "Sn": "8 Ca at 3.19 Å [cube]", "As": "8 Ca at 3.10 Å [AsCa₈ cube]"}, "shortest_distances_of_other_pairs_Å": {"Ca–Ca": 3.47}, "energy_above_hull_meV_per_atom": null}, "notes_on_the_results": {"notes": ["The energy above the hull has no value, since the competing phases weren't searched for spins that no one atom holds, which could lower them too. Nor were the elements, so the formation energy may be too low. The crystal's state without spin lies at least 54 meV per atom above the hull, by our list of measured and predicted phases in the same method, and perhaps much more.", "The values with spin–orbit coupling rest on a further run, with no atom moved and the spins started along c. All the others leave it out. The coupling's change in the states at the Fermi level is only rough, above all near a band's edge, since its tetrahedra aren't corrected for the bands' curvature.", "The spin density's absolute value adds up to 0.45 μB per formula unit, and the moments within atomic spheres, without their signs, to 0.04. Before it's relaxed, this state lies 4.2 meV per atom below the one without spin, and 3.9 on a finer k-mesh. Another pattern of the spins is too close in energy to rank, so the pattern is in doubt, and with it the bands near the Fermi level. DFT often gives a metal weak moments that the real one lacks, so this one's may not be real.", "The lowest ferromagnetic state lies 2.9 meV per atom above this one, with the full k-points and before either is relaxed.", "It has no gap, as the valence and conduction bands overlap, by at least 0.67 eV.", "With spin–orbit coupling it has no gap, as the valence and conduction bands overlap by at least 0.66 eV. Without it there is none, as they overlap by at least 0.67 eV. The two overlaps come from different k-points, so a change in them needn't all be the coupling's."]}, "run_times": {"relaxation_and_ground_state": ["The learned potential PET-MAD, first guess at the structure, which DFT may not use (6 atoms): 11 s on 4 vCPUs (Intel Xeon).", "r²SCAN single point, 11 runs: from 7 s (6 atoms, 245 k-points, light settings) to 29 s (12 atoms, 100 k-points, spin-polarised, light settings) on 4 vCPUs (AMD EPYC), summing to 3.0 min.", "r²SCAN relaxation (6 atoms, 245 k-points, 5 steps): 16 s on 4 vCPUs (AMD EPYC).", "r²SCAN single point, 20 runs: from 7 s (6 atoms, 128 k-points, light settings) to 2.2 min (12 atoms, 600 k-points, spin-polarised) on 4 vCPUs (Intel Xeon), summing to 12 min.", "r²SCAN relaxation (12 atoms, 120 k-points, spin-polarised, 4 steps): 88 s on 4 vCPUs (Intel Xeon).", "r²SCAN single point with band energies, 2 runs (12 atoms, 256 k-points, spin-polarised): 50 s (bands at 8 k-points) and 2.8 min (bands at 124 k-points) on 4 vCPUs (Intel Xeon).", "r²SCAN single point with density of states (12 atoms, 54 k-points, 432-point k-mesh for the density of states, spin-polarised): 1.9 min on 4 vCPUs (Intel Xeon).", "r²SCAN+SOC single point with density of states (12 atoms, 54 k-points, 432-point k-mesh for the density of states): 29 min on 4 vCPUs (Intel Xeon).", "r²SCAN+SOC single point with band energies (12 atoms, 54 k-points, bands at 12 k-points): 12 min on 4 vCPUs (Intel Xeon).", "Together these used 4.2 vCPU-hours."]}}